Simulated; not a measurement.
{"property": "hyperfine couplings of a paramagnetic defect, as ESR and ENDOR would see them", "host": "wurtzite GaN", "formula": "GaN", "defect": "B on a site of Ga next to Fe on a site of Ga", "symbol": "B_Ga–Fe_Ga", "charge": -1, "spin_S": "2", "method": "Every coupling is calculated by DFT, and not measured, in the plane-wave PAW program VASP 6.6.1 (a patched build), with the tensors as in Szász, Hornos, Marsman and Gali (Phys. Rev. B 88, 075202). Each is under its method's name: the screened hybrid HSE06; DD-PBE0, an unscreened hybrid with a share of 1/ε∞ = 0.184 of exact exchange (with ε∞ from r²SCAN in our DFT code); the meta-GGA r²SCAN; or the GGA PBEsol. With less exact exchange a trapped carrier tends to spread further. The cell has 156 sites, on r²SCAN's lattice from our DFT code, with one mean-value k-point, a cutoff of 405 eV and the PAW files B, Fe_pv, Ga_d_GW and N. The starting structure and the spin came from an earlier search over sites, shapes and spins, in r²SCAN and HSE06 in our DFT code. HSE06 relaxed it at that spin, aiming at forces under 0.05 eV/Å. Each method was then made self-consistent at that one structure and spin, from HSE06's orbitals. To show the one k-point's error, which is probably smaller in the hybrids, PBEsol was also run on a 2×2×2 Monkhorst–Pack mesh. The contact term includes VASP's perturbative term for the core's polarisation at B, Fe and N, which VASP finds with a GGA's potential in every method. It leaves out the frozen core's polarisation at Ga. No zero-field splitting is given, since this method can't give one for spins on heavier atoms or on separate anions. The calculation is scalar-relativistic, with no spin–orbit coupling, and so has no g shift and no orbital term. It has no vibrations either. Nuclear spins, moments and abundances are from EasySpin's table, after Stone (IAEA INDC(NDS)-0658 and 0650).", "lab_check": "For transition-metal guests' own nuclei, the method missed its check against 28 measured couplings: HSE06's median error in a coupling's size was 39%, with 8 within 30%. DD-PBE0's was 39%, r²SCAN's 51% and PBEsol's 48%. Even the 16 d³ and d⁵ ions of V to Fe, which have little orbital moment, were all too small in size in HSE06, by 30 to 57%. The 5 d⁷ and d⁸ ions of Co, Ni and Cu, whose orbital term is left out, were all too large, by 15 to 216%. For nuclei other than transition-metal guests' own, the method passed its check against 73 measured couplings of 45 centres: HSE06's median error in a coupling's size was 7%, with 65 within 30%. DD-PBE0's was 7%, r²SCAN's 10% and PBEsol's 19%. HSE06's median error in 16 measured quadrupole couplings' sizes was 8%, and 58 of 71 centres had the point group of their source's model. Signs weren't checked, and many of the measured values were read from abstracts or from others' tables. Another 8 measured centres have no finished calculation.", "known_error": "In tests in HSE06 on a few centres, the largest coupling of the atom with the most spin changed by up to 7% in a cell twice as large (5 centres, in SiC, AlN, Si₃N₄ and HfO₂), by up to 3% with a higher cutoff and finer grids (9 centres), and by under 1% when relaxed further (10). In the first two of those tests, weaker couplings changed by up to 11% and 6%. All of those were at the Γ point. For five more centres in smaller cells of InGaZnO₄, In₂O₃ and ZnO, three of them at a mean-value point, the higher cutoff and finer grids changed none by over 4%. In narrower gaps the spin reaches further, and the errors are larger: for Se⁺ in Si, in PBEsol, 512 sites on a mesh changed the nearest Si's coupling by about 20%, and a weaker one by over a factor of two. Each PAW file was tested on a few small radicals or free ions, against all-electron X2C in PySCF in the same functional, with the coupling's operator by our own code. Each isotope below has VASP's error in a for the worst test with s-like spin, and for the worst with pure p or d spin, whose a comes from polarisation alone, where there was such a test. Those errors are percentages of the all-electron HSE06 value, and a positive one lies on the side away from zero. With p or d spin, much of r²SCAN's and PBEsol's difference from HSE06 in a is this error in the core's treatment, so b and the atoms' spins compare the functionals more fairly. The field gradients weren't tested in that way. Quadrupole couplings of B, Zn, Ga, Ge and In may be somewhat off. Searching 61 defects again, with three times the random moves, found a lower state at 7 of their 183 stable charges (4%).", "definitions": "Couplings are for H = S·A·I, with the state's whole spin S, and include the sign of the isotope's magnetic moment. The isotropic part a is the contact term. The axial part b is half of the dipolar principal value of largest size, so an axial tensor has a + 2b along its axis and a − b across it. At g = 2, 28.0 MHz splits a line by 1 mT. Vzz is the electric field gradient's principal value of largest size, and η is |Vxx − Vyy|/|Vzz|. In the methods other than HSE06, b and Vzz are from the principal values whose axes lie nearest to HSE06's. An atom's spin is the net spin, in electrons, of all the space that is nearer to it than to any other atom, so a vacancy's is shared among its neighbours. The parts by angular momentum are those within its PAW sphere, which misses much of a diffuse orbital and can take in some of a neighbour's. Places are in Å from the defect's middle. They and the axes are in the Cartesian frame of the primitive cell below. A small v is a vacancy.", "notes": ["Spin lies in the d shell of Fe. Except in high-spin d⁵ and octahedral d³, the missing orbital term can change its couplings by up to a factor of three, or even their sign."], "structure_in_HSE06": {"in_words": "One B lies on a 4-fold site of Ga, with 4 N at 1.59 to 1.70 Å. One Fe lies on a 4-fold site of Ga, with 4 N at 2.04 to 2.08 Å. Those two atoms are 3.13 Å apart.", "atoms_as_element_x_y_z_spin": ["B -0.78 -1.35 0.01 0.00", "Fe 0.78 1.35 -0.01 3.65", "N -0.82 0.13 -0.54 0.06", "N -2.13 -2.18 -0.53 0.00", "N 0.60 -2.15 -0.53 0.00", "N -0.76 -1.36 1.71 0.00", "N 2.50 0.46 -0.66 0.06", "N 0.85 3.31 -0.63 0.06", "N 0.83 1.42 2.05 0.06"]}, "spin_on_all_atoms_by_element": {"HSE06": {"B": 0.0, "Fe": 3.65, "Ga": 0.07, "N": 0.28}, "DD-PBE0": {"B": 0.0, "Fe": 3.6, "Ga": 0.08, "N": 0.32}, "r²SCAN": {"B": 0.0, "Fe": 3.55, "Ga": 0.08, "N": 0.37}, "PBEsol": {"B": 0.01, "Fe": 3.42, "Ga": 0.11, "N": 0.46}, "PBEsol on the mesh": {"B": 0.01, "Fe": 3.43, "Ga": 0.1, "N": 0.46}}, "isotopes": {"⁵⁷Fe": {"I": "1/2", "γ/2π_MHz/T": 1.379, "natural_abundance_percent": 2.119, "tests_on_radicals": {"with pure d spin": {"all_electron_a_in_HSE06_MHz": -40.0, "VASP's_error_percent": {"HSE06": -3, "r²SCAN": 23, "PBEsol": 2}}}}, "¹¹B": {"I": "3/2", "γ/2π_MHz/T": 13.663, "Q_barn": 0.04059, "natural_abundance_percent": 80.1, "tests_on_radicals": {"with s-like spin": {"all_electron_a_in_HSE06_MHz": 375, "VASP's_error_percent": {"HSE06": 1, "r²SCAN": 2, "PBEsol": 4}}, "with pure p spin": {"all_electron_a_in_HSE06_MHz": -22.0, "VASP's_error_percent": {"HSE06": 99, "r²SCAN": -81, "PBEsol": 5}}, "VASP's_error_in_b_in_HSE06_percent": 2}}, "⁶⁹Ga": {"I": "3/2", "γ/2π_MHz/T": 10.248, "Q_barn": 0.171, "natural_abundance_percent": 60.108, "tests_on_radicals": {"with s-like spin": {"all_electron_a_in_HSE06_MHz": 1783, "VASP's_error_percent": {"HSE06": -1, "r²SCAN": -3, "PBEsol": 0}}, "with pure p spin": {"all_electron_a_in_HSE06_MHz": -310, "VASP's_error_percent": {"HSE06": 22, "r²SCAN": 31, "PBEsol": 5}}, "VASP's_error_in_b_in_HSE06_percent": -2}}, "¹⁴N": {"I": "1", "γ/2π_MHz/T": 3.078, "Q_barn": 0.02044, "natural_abundance_percent": 99.632, "tests_on_radicals": {"with s-like spin": {"all_electron_a_in_HSE06_MHz": 127, "VASP's_error_percent": {"HSE06": 2, "r²SCAN": 13, "PBEsol": 5}}, "with pure p spin": {"all_electron_a_in_HSE06_MHz": 26.2, "VASP's_error_percent": {"HSE06": 6, "r²SCAN": 67, "PBEsol": 22}}, "VASP's_error_in_b_in_HSE06_percent": 3}}}, "about_the_shells": "No symmetry was imposed on the runs. The approximate point group has those of the crystal's operations that keep the nearby atoms within 0.07 Å (0.2 Å in a flexible network, if its bonds match), and the main spins and their couplings within 15%, in HSE06 or on a mesh if one was run. Spins and tensors are averaged over it, since the supercell and its k-point often have less symmetry than the defect. Where they split like nuclei by more than that, the group found is too low. A shell is the nuclei of one element that lie about as far from the defect's middle and whose principal values match within about 5% of the largest, by symmetry or by chance. Its values are their mean, and its place, neighbours and axis are those of one of them. Only the defect's own atoms, those with the most spin and the most strongly coupled are given, and none that lies nearly as close to the defect's image in the next cell. The values are for one frozen structure, whose spin can be gathered on fewer atoms than ESR finds. A real centre that hops or tunnels between like distortions shows their average, and one on another of the host's sites may differ.", "approximate_point_group": "C1", "shells": [{"nucleus": "⁵⁷Fe", "count": 1, "role": "the defect's own and the one with the most spin in HSE06", "place_Å": "0.78 1.35 -0.01", "neighbours": "4 N at 2.04 to 2.08 Å", "spin_on_each_atom": {"HSE06": 3.647, "DD-PBE0": 3.603, "r²SCAN": 3.549, "PBEsol": 3.422, "PBEsol on the mesh": 3.428}, "spin_in_its_sphere_in_HSE06": {"s": 0.022, "p": 0.063, "d": 3.453}, "isotropic_a_MHz": {"HSE06": -14.5, "DD-PBE0": -13.9, "r²SCAN": -10.6, "PBEsol": -11.5, "PBEsol on the mesh": -11.5}, "core's_part_of_a_in_HSE06_MHz": -29.6, "axial_b_MHz": {"HSE06": -5.43, "DD-PBE0": -5.34, "r²SCAN": -4.56, "PBEsol": -4.83, "PBEsol on the mesh": -4.91}, "principal_values_in_HSE06_MHz": [-25.3, -11.4, -6.73], "axis_of_b_in_HSE06": "0.74 -0.33 0.58"}, {"nucleus": "¹¹B", "count": 1, "role": "the defect's own", "place_Å": "-0.78 -1.35 0.01", "from_the_nearest_atom_with_the_most_spin_Å": 3.13, "neighbours": "4 N at 1.59 to 1.70 Å", "spin_on_each_atom": {"HSE06": 0.004, "DD-PBE0": 0.004, "r²SCAN": 0.004, "PBEsol": 0.006, "PBEsol on the mesh": 0.006}, "isotropic_a_MHz": {"HSE06": 0.56, "DD-PBE0": 0.6, "r²SCAN": 0.2, "PBEsol": 0.47, "PBEsol on the mesh": 0.13}, "core's_part_of_a_in_HSE06_MHz": 0.02, "axial_b_MHz": {"HSE06": 0.78, "DD-PBE0": 0.78, "r²SCAN": 0.76, "PBEsol": 0.75, "PBEsol on the mesh": 0.75}, "principal_values_in_HSE06_MHz": [2.12, -0.27, -0.18], "axis_of_b_in_HSE06": "0.48 0.88 -0.02", "quadrupole_coupling_eQVzz/h_MHz": {"HSE06": -0.71, "DD-PBE0": -0.7, "r²SCAN": -0.71, "PBEsol": -0.66, "PBEsol on the mesh": -0.66}, "η_in_HSE06": 0.32}, {"nucleus": "⁶⁹Ga", "count": 1, "place_Å": "0.84 3.25 -2.55", "from_the_nearest_atom_with_the_most_spin_Å": 3.18, "neighbours": "4 N at 1.92 to 1.96 Å", "spin_on_each_atom": {"HSE06": 0.006, "DD-PBE0": 0.006, "r²SCAN": 0.007, "PBEsol": 0.009, "PBEsol on the mesh": 0.009}, "spin_in_its_sphere_in_HSE06": {"s": 0.002, "p": 0.002, "d": 0.002}, "isotropic_a_MHz": {"HSE06": 8.35, "DD-PBE0": 9.07, "r²SCAN": 11.0, "PBEsol": 12.5, "PBEsol on the mesh": 13.6}, "axial_b_MHz": {"HSE06": 0.69, "DD-PBE0": 0.71, "r²SCAN": 0.75, "PBEsol": 0.83, "PBEsol on the mesh": 0.84}, "principal_values_in_HSE06_MHz": [9.73, 8.03, 7.28], "axis_of_b_in_HSE06": "0.00 -0.25 0.97", "quadrupole_coupling_eQVzz/h_MHz": {"HSE06": -8.55, "DD-PBE0": -8.39, "r²SCAN": -7.82, "PBEsol": -7.62, "PBEsol on the mesh": -7.53}, "η_in_HSE06": 0.37}, {"nucleus": "⁶⁹Ga", "count": 1, "place_Å": "-0.73 4.16 0.02", "from_the_nearest_atom_with_the_most_spin_Å": 3.19, "neighbours": "4 N at 1.91 to 1.97 Å", "spin_on_each_atom": {"HSE06": 0.007, "DD-PBE0": 0.008, "r²SCAN": 0.008, "PBEsol": 0.012, "PBEsol on the mesh": 0.012}, "spin_in_its_sphere_in_HSE06": {"s": 0.002, "p": 0.002, "d": 0.002}, "isotropic_a_MHz": {"HSE06": 8.35, "DD-PBE0": 9.25, "r²SCAN": 9.04, "PBEsol": 13.6, "PBEsol on the mesh": 13.2}, "axial_b_MHz": {"HSE06": 0.59, "DD-PBE0": 0.6, "r²SCAN": 0.56, "PBEsol": 0.68, "PBEsol on the mesh": 0.69}, "principal_values_in_HSE06_MHz": [9.53, 8.23, 7.3], "axis_of_b_in_HSE06": "0.73 -0.66 -0.17", "quadrupole_coupling_eQVzz/h_MHz": {"HSE06": -11.9, "DD-PBE0": -11.6, "r²SCAN": -11.4, "PBEsol": -10.7, "PBEsol on the mesh": -10.6}, "η_in_HSE06": 0.33}, {"nucleus": "⁶⁹Ga", "count": 2, "place_Å": "0.84 3.24 2.62", "from_the_nearest_atom_with_the_most_spin_Å": 3.23, "neighbours": "4 N at 1.91 to 1.97 Å", "spin_on_each_atom": {"HSE06": 0.006, "DD-PBE0": 0.006, "r²SCAN": 0.007, "PBEsol": 0.009, "PBEsol on the mesh": 0.009}, "spin_in_its_sphere_in_HSE06": {"s": 0.002, "p": 0.003, "d": 0.002}, "isotropic_a_MHz": {"HSE06": 7.56, "DD-PBE0": 8.23, "r²SCAN": 10.0, "PBEsol": 10.8, "PBEsol on the mesh": 11.4}, "axial_b_MHz": {"HSE06": 0.66, "DD-PBE0": 0.69, "r²SCAN": 0.73, "PBEsol": 0.82, "PBEsol on the mesh": 0.83}, "principal_values_in_HSE06_MHz": [8.89, 7.34, 6.45], "axis_of_b_in_HSE06": "-0.05 0.87 0.49", "quadrupole_coupling_eQVzz/h_MHz": {"HSE06": -12.7, "DD-PBE0": -12.5, "r²SCAN": -11.8, "PBEsol": -11.2, "PBEsol on the mesh": -11.1}, "η_in_HSE06": 0.23}, {"nucleus": "⁶⁹Ga", "count": 1, "place_Å": "2.35 -1.31 0.02", "from_the_nearest_atom_with_the_most_spin_Å": 3.09, "neighbours": "4 N at 1.90 to 2.01 Å", "spin_on_each_atom": {"HSE06": 0.007, "DD-PBE0": 0.008, "r²SCAN": 0.008, "PBEsol": 0.011, "PBEsol on the mesh": 0.011}, "spin_in_its_sphere_in_HSE06": {"s": 0.001, "p": 0.002, "d": 0.003}, "isotropic_a_MHz": {"HSE06": 6.74, "DD-PBE0": 7.58, "r²SCAN": 6.7, "PBEsol": 10.6, "PBEsol on the mesh": 10.8}, "axial_b_MHz": {"HSE06": 0.54, "DD-PBE0": 0.54, "r²SCAN": 0.5, "PBEsol": 0.6, "PBEsol on the mesh": 0.61}, "principal_values_in_HSE06_MHz": [7.82, 6.74, 5.67], "quadrupole_coupling_eQVzz/h_MHz": {"HSE06": -17.3, "DD-PBE0": -17.1, "r²SCAN": -16.6, "PBEsol": -15.9, "PBEsol on the mesh": -15.9}, "η_in_HSE06": 0.29}, {"nucleus": "⁶⁹Ga", "count": 1, "place_Å": "-0.74 0.46 2.54", "from_the_nearest_atom_with_the_most_spin_Å": 3.09, "neighbours": "4 N at 1.91 to 2.00 Å", "spin_on_each_atom": {"HSE06": 0.004, "DD-PBE0": 0.005, "r²SCAN": 0.004, "PBEsol": 0.007, "PBEsol on the mesh": 0.007}, "spin_in_its_sphere_in_HSE06": {"s": 0.001, "p": 0.002, "d": 0.002}, "isotropic_a_MHz": {"HSE06": 5.01, "DD-PBE0": 5.58, "r²SCAN": 5.24, "PBEsol": 6.99, "PBEsol on the mesh": 7.11}, "axial_b_MHz": {"HSE06": 0.59, "DD-PBE0": 0.6, "r²SCAN": 0.61, "PBEsol": 0.69, "PBEsol on the mesh": 0.68}, "principal_values_in_HSE06_MHz": [6.2, 4.9, 3.94], "quadrupole_coupling_eQVzz/h_MHz": {"HSE06": -16.6, "DD-PBE0": -16.4, "r²SCAN": -16.0, "PBEsol": -15.3, "PBEsol on the mesh": -15.3}, "η_in_HSE06": 0.46}, {"nucleus": "¹⁴N", "count": 1, "place_Å": "0.84 1.42 2.05", "from_the_nearest_atom_with_the_most_spin_Å": 2.06, "neighbours": "3 Ga at 1.91 Å and 1 Fe at 2.06 Å", "spin_on_each_atom": {"HSE06": 0.057, "DD-PBE0": 0.064, "r²SCAN": 0.075, "PBEsol": 0.094, "PBEsol on the mesh": 0.094}, "spin_in_its_sphere_in_HSE06": {"s": 0.004, "p": 0.024}, "isotropic_a_MHz": {"HSE06": 3.18, "DD-PBE0": 3.3, "r²SCAN": 4.44, "PBEsol": 3.53, "PBEsol on the mesh": 3.51}, "core's_part_of_a_in_HSE06_MHz": -0.46, "axial_b_MHz": {"HSE06": 0.58, "DD-PBE0": 0.62, "r²SCAN": 0.69, "PBEsol": 0.75, "PBEsol on the mesh": 0.75}, "principal_values_in_HSE06_MHz": [4.35, 2.79, 2.4], "axis_of_b_in_HSE06": "0.03 -0.02 1.00", "quadrupole_coupling_eQVzz/h_MHz": {"HSE06": -1.36, "DD-PBE0": -1.33, "r²SCAN": -1.29, "PBEsol": -1.14, "PBEsol on the mesh": -1.12}, "η_in_HSE06": 0.21}], "agreement_between_methods": {"about": "Each is against HSE06. The overlap is 1 − Σ|s − s′|/Σ(|s| + |s′|) over all atoms, and is 1 where their spins are the same. The counts and the mean are over the shells above that have a principal value of 5 MHz or more in HSE06, and the mean is of the changes' sizes, in the principal value whose axis lies nearest to that of HSE06's largest.", "DD-PBE0": {"overlap_of_the_atoms'_spins": 0.99, "shells_with_the_same_sign_of_a": "6 of 6", "same_strongest_shell": true, "mean_change_in_the_largest_principal_value_percent": 8}, "r²SCAN": {"overlap_of_the_atoms'_spins": 0.98, "shells_with_the_same_sign_of_a": "6 of 6", "same_strongest_shell": true, "mean_change_in_the_largest_principal_value_percent": 15}, "PBEsol": {"overlap_of_the_atoms'_spins": 0.94, "shells_with_the_same_sign_of_a": "6 of 6", "same_strongest_shell": true, "mean_change_in_the_largest_principal_value_percent": 41}}, "host_crystal": {"space_group": "P6_3mc", "primitive_cell_Å": ["3.1839 0.0000 0.0000", "-1.5920 2.7574 0.0000", "0.0000 0.0000 5.1846"], "supercell_matrix": [[3, -1, 1], [-2, -3, 2], [1, -2, -2]], "nearest_image_Å": 12.6}, "run_times": ["a rough start in PBEsol or PBEsol+U, an HSE06 relaxation, and the couplings in HSE06 and then in the three other methods, and in PBEsol on a mesh, in VASP (156 atoms): 27,062 s on 32 vCPUs (AMD EPYC)."]}